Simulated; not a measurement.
{"formula": "CsLiCd2Cl6", "space_group": "C2/c", "property": "electric field gradients and quadrupole couplings", "method": {"name": "r²SCAN+rVV10", "program": "dft", "known_error": "In our tests on 74 crystals, 83 quadrupole couplings of various elements lay typically 10% from the measured ones, and within 25% four times in five, though small ones can be far off."}, "notes": ["The gradients are for atoms at rest. Vzz is the tensor's principal value of largest size. A coupling is the size of eQVzz/h, for the isotope's tabulated quadrupole moment Q (Stone, IAEA, INDC(NDS)-0833, 2021). A site's number counts its element's sites in the structure's order.", "The remaining notes are on the crystal's structure and ground state.", "The gap of a halide in r²SCAN+rVV10 is typically 25 to 35% too narrow, by our tests."], "caution": "The crystal's structure or ground state is in some doubt; see the notes after the results.", "structure": {"cell": {"a": 11.699, "b": 15.621, "c": 7.721, "beta": 112.67}, "sites": [["Cs", "4e", 0, 0.1037, 0.25], ["Li", "4e", 0, 0.8055, 0.25], ["Cd", "8f", 0.1284, 0.4135, 0.1408], ["Cl", "8f", 0.0908, 0.2643, 0.0365], ["Cl", "8f", 0.1406, 0.0868, 0.7275], ["Cl", "8f", 0.1195, 0.4406, 0.4745]], "relaxed_in": "r²SCAN+rVV10", "starting_structure": "a calculated one from the Alexandria database"}, "values": {"sites": {"Cs": {"Vzz_1e21_V_per_m2": 6.75, "asymmetry": 0.35, "isotope": "133Cs", "quadrupole_coupling_size_MHz": 0.56, "highest_NQR_line_MHz": 0.119}, "Li": {"Vzz_1e21_V_per_m2": 0.034, "asymmetry": 0.43, "isotope": "7Li", "quadrupole_coupling_size_MHz": 0.033, "highest_NQR_line_MHz": 0.017}, "Cd": {"Vzz_1e21_V_per_m2": 9.35, "asymmetry": 0.36}, "Cl1": {"Vzz_1e21_V_per_m2": 11.7, "asymmetry": 0.36, "Vzz_axis": "towards a neighbouring Cd", "isotope": "35Cl", "quadrupole_coupling_size_MHz": 23.1, "highest_NQR_line_MHz": 11.8}, "Cl2": {"Vzz_1e21_V_per_m2": 9.5, "asymmetry": 0.15, "Vzz_axis": "towards a neighbouring Cd", "isotope": "35Cl", "quadrupole_coupling_size_MHz": 18.8, "highest_NQR_line_MHz": 9.42}, "Cl3": {"Vzz_1e21_V_per_m2": 6.85, "asymmetry": 0.68, "Vzz_axis": "at 23° to its shortest bond (to Cd)", "isotope": "35Cl", "quadrupole_coupling_size_MHz": 13.5, "highest_NQR_line_MHz": 7.27}}}, "ground_state": {"method": "r²SCAN+rVV10", "program": "dft", "energy_above_hull_meV_per_atom": 116, "magnetic_order": "none"}, "notes_on_the_results": {"notes": ["By Löwdin's projections, Cl1's p orbital along the axis of Vzz holds 1.80 electrons, and the two across it 1.94 each on average; Cl2's p orbital along the axis of Vzz holds 1.81 electrons, and the two across it 1.92 each on average; Cl3's p orbital along the axis of Vzz holds 1.84 electrons, and the two across it 1.91 each on average. These counts move charge from anions to cations, so they compare only between sites with like neighbours, and to about 0.03 electron. In our tests an imbalance of under 0.2 electron followed the gradient poorly.", "The remaining notes are on the crystal's structure and ground state.", "The crystal's relaxation moved far from the starting structure."]}, "run_times": {"this_property": ["r²SCAN+rVV10 single point with electric field gradients (20 atoms, 60 k-points): 17 s on 16 vCPUs (Intel Xeon).", "r²SCAN+rVV10 single point (20 atoms, 60 k-points): 26 s on 16 vCPUs (Intel Xeon).", "Together these used 11 vCPU-minutes."]}}